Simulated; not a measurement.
{"formula": "CsNi(CN)2Cl", "space_group": "I4/mmm", "property": "band gap", "method": {"name": "HSE06, without phonons or spin–orbit coupling", "program": "dft", "known_error": "In our tests on 44 magnetic insulators of 3d metals, HSE06 missed the measured gap, mostly an edge of absorption, by 0.7 eV on average, and was usually too wide."}, "notes": ["Whether the gap is direct is judged in the zone of the magnetic cell, which is twice as large as the crystal's primitive cell and folds its bands.", "Excitations within a partly filled d shell can absorb light far below this gap.", "The remaining notes are on the crystal's structure and ground state.", "r²SCAN can choose the wrong magnetic order, or give one to a crystal that really has none."], "structure": {"cell": {"a": 7.095, "c": 11.077}, "sites": [["Cs", "4d", 0, 0.5, 0.25], ["Ni", "2a", 0, 0, 0], ["Ni", "2b", 0, 0, 0.5], ["C", "8h", 0.1825, 0.1825, 0], ["N", "8h", 0.2983, 0.2983, 0], ["Cl", "4e", 0, 0, 0.2771]], "relaxed_in": "r²SCAN", "starting_structure": "a calculated one from the Open Quantum Materials Database"}, "values": {"band_gap_eV": 3.96, "gap_type": "indirect", "least_direct_gap_eV": 4.19}, "ground_state": {"method": "r²SCAN", "program": "dft", "energy_above_hull_meV_per_atom": 149, "band_gap_eV": 2.13, "magnetic_order": "antiferromagnetic"}, "run_times": {"this_property": ["HSE06 single point with band energies (28 atoms, 15 k-points, bands at 7 k-points, spin-polarised): 93 s on 16 vCPUs (AMD EPYC)."]}}